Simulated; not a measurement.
{"material": "PbI₂ on PtSSe", "family": "stacked monolayers of unlike semiconductors", "design": {"first": "PtSSe", "second": "PbI2"}, "what": "The band offsets of one monolayer on another. The barrier for an electron is the second sheet's conduction edge less the first's, and for a hole the first's valence edge less the second's. Where a sheet's two faces are of different elements, the one named last faces the other sheet. A polar sheet's free structure may be given either way up. No sheet's stability was tested. Structures are Cartesian, in Å.", "method": "The programs are VASP 6.6.1 (our patched build r9) and our DFT code, both without spin polarisation. Each free sheet is relaxed in r²SCAN+rVV10 in VASP, within its structure type, after a rough relaxation in PBEsol. Its band edges against the vacuum are from HSE06 in VASP, plus a shift by spin–orbit coupling. Its r²SCAN edges, which are given for comparison, are also VASP's, without the coupling. For PtSSe, the spin–orbit shift is from r²SCAN in VASP. The rise in the vacuum level across PtSSe is from HSE06 in VASP, without the coupling. For PbI₂, the spin–orbit shift is the difference between HSE06's bands with and without the coupling, in our DFT code. That sheet's bands are then interpolated onto a finer k-mesh, with the help of r²SCAN's bands with the coupling, also from our DFT code. A slightly strained common cell gives the spacing, the binding and the dipole that joining makes, which is added to the offsets. The stack is relaxed in r²SCAN+rVV10 in VASP, with no dipole correction, and then in our DFT code, with a dipole correction, to forces of 0.03 eV/Å. Its binding and dipole are from single points in r²SCAN+rVV10 in our DFT code, with a dipole correction and without spin–orbit coupling. The common cell stands for a twisted or incommensurate stack, on which the spacing and binding depend. The sheets' mixing of states and screening of each other are left out, as are excitons, and an alloy is one ordered cell. The check against measurements used only VASP, with spin–orbit shifts from r²SCAN, so the steps in our DFT code are untested against measurement.", "check_against_measurements": {"summary": "No barrier for electrons was scored against a measurement in this family. Five between dichalcogenides of Mo, W or Pt were missed by 0.07 eV on average (Baranowski 2017, Li 2021, Catanzaro 2023, Zhao 2024, Zhang 2025). The one that was found for another sheet, from MoS₂ into BN, is converted from two measurements for holes that disagree (Xing 2020, Huberich 2026), and the calculation is 1.3 eV under their mean. The barrier for holes failed its check, mostly through doubtful measurements that it missed by up to 2.8 eV, as from WSe₂ into SnS₂ (Zribi 2019). It was 0.4 to 0.5 eV too small into BN from three dichalcogenides (Ulstrup 2019, Sushko 2020, Magorrian 2022), and 0.4 too large from MoSe₂ into PbI₂ (Xiao 2020). From WS₂ into GaS it is 0.97 eV, against 0.58 for stoichiometric GaS and 0.92 for a sulphur-poor film (Lu 2021). The least change below is a guess from those misses. No binding energy was checked.", "properties": {"barrier for electrons": {"bar": "unchecked", "least_change_taken_as_resolved": "0.6 eV"}}, "failed": {"barrier for holes": "an error in a change of 1.12 eV, against a bar of 0.35 and 1.07 for predicting no change, mostly through three doubtful measurements among nine"}}, "caution": "Some of these results are doubtful; see the notes after them.", "first": {"name": "PtSSe", "formula": "PtSeS", "structure_type": "octahedra, like CdI₂", "edges_against_the_facing_vacuum_eV": {"r2SCAN": {"valence": -5.9, "conduction": -4.115}, "HSE06": {"valence": -6.179, "conduction": -3.911}, "HSE06_with_spin_orbit_shift": {"valence": -6.042, "conduction": -3.931}}, "edges_in_this_cell's_zone": ["Γ", "0.45 Å⁻¹ from Γ"], "gap_eV": 2.111, "least_direct_gap_eV": 2.29, "vacuum_rise_from_far_to_facing_side_eV": -0.744, "before_relaxing": {"symbols": ["S", "Pt", "Se"], "cell": [[3.4463, 0.0, 0.0], [-1.72315, 2.984583, 0.0], [0.0, 0.0, 16.970596]], "positions": [[-0.0, 1.989722, 7.0], [0.0, 0.0, 8.359818], [1.72315, 0.994861, 9.970596]]}, "relaxed": {"symbols": ["S", "Pt", "Se"], "cell": [[3.606292, 0.0, 0.0], [-1.803146, 3.12314, 0.0], [0.0, 0.0, 16.576884]], "positions": [[-0.0, 2.082093, 7.0], [-0.0, 0.0, 8.224162], [1.803146, 1.041047, 9.576884]]}}, "second": {"name": "PbI2", "formula": "PbI2", "structure_type": "octahedra, like CdI₂", "edges_against_the_facing_vacuum_eV": {"r2SCAN": {"valence": -6.648, "conduction": -3.652}, "HSE06": {"valence": -6.923, "conduction": -3.611}, "HSE06_with_spin_orbit_shift": {"valence": -6.747, "conduction": -4.297}}, "edges_in_this_cell's_zone": ["0.29 Å⁻¹ from Γ", "Γ"], "gap_eV": 2.45, "least_direct_gap_eV": 2.702, "vacuum_rise_from_far_to_facing_side_eV": 0.0, "before_relaxing": {"symbols": ["I", "Pb", "I"], "cell": [[4.4902, 0.0, 0.0], [-2.2451, 3.888627, 0.0], [0.0, 0.0, 17.543427]], "positions": [[0.0, 2.592418, 7.0], [0.0, 0.0, 8.771713], [2.2451, 1.296209, 10.543427]]}, "relaxed": {"symbols": ["I", "Pb", "I"], "cell": [[4.564774, 0.0, 0.0], [-2.282387, 3.95321, 0.0], [0.0, 0.0, 17.767776]], "positions": [[-0.0, 2.635473, 7.0], [-0.0, 0.0, 8.883888], [2.282387, 1.317737, 10.767776]]}}, "alignment": "type II, with electrons in PbI₂ and holes in PtSSe, 1.67 eV apart", "barriers_from_first_into_second_eV": {"electron": -0.443, "hole": 0.782}, "stack": {"principal_strains": [[-0.0165, -0.0165], [0.0173, 0.0173]], "spacing_A": 3.593, "rigid_binding_meV_per_A2": 10.95, "rise_of_second_sheet_by_the_dipole_eV": -0.077, "before_relaxing": {"symbols": ["S", "Pt", "Se", "S", "Pt", "Se", "S", "Pt", "Se", "S", "Pt", "Se", "S", "Pt", "Se", "S", "Pt", "Se", "S", "Pt", "Se", "S", "Pt", "Se", "S", "Pt", "Se", "S", "Pt", "Se", "S", "Pt", "Se", "S", "Pt", "Se", "I", "Pb", "I", "I", "Pb", "I", "I", "Pb", "I", "I", "Pb", "I", "I", "Pb", "I", "I", "Pb", "I", "I", "Pb", "I"], "cell": [[12.286663, 0.0, 0.0], [-6.143332, 10.640563, 0.0], [0.0, 0.0, 23.81866]], "positions": [[-1.023889, 8.867136, 7.0], [-3.071666, 8.867136, 8.224162], [-2.047777, 7.093709, 9.576884], [-1.023889, 5.320282, 7.0], [-3.071666, 5.320282, 8.224162], [-2.047777, 3.546854, 9.576884], [2.047777, 7.093709, 7.0], [-0.0, 7.093709, 8.224162], [1.023889, 5.320282, 9.576884], [5.119442, 8.867136, 7.0], [3.071666, 8.867136, 8.224162], [4.095555, 7.093709, 9.576884], [2.047777, 3.546854, 7.0], [-0.0, 3.546854, 8.224162], [1.023889, 1.773427, 9.576884], [5.119442, 5.320282, 7.0], [3.071666, 5.320282, 8.224162], [4.095555, 3.546854, 9.576884], [-4.095555, 7.093709, 7.0], [6.143331, 7.093709, 8.224162], [7.16722, 5.320282, 9.576884], [2.047777, 0.0, 7.0], [0.0, 0.0, 8.224162], [-5.119443, 8.867136, 9.576884], [5.119443, 1.773427, 7.0], [3.071666, 1.773427, 8.224162], [4.095555, 0.0, 9.576884], [8.191108, 3.546854, 7.0], [6.143331, 3.546854, 8.224162], [7.16722, 1.773427, 9.576884], [8.191108, 0.0, 7.0], [6.143331, 0.0, 8.224162], [1.023889, 8.867136, 9.576884], [-1.023889, 1.773427, 7.0], [9.214997, 1.773427, 8.224162], [10.238886, 0.0, 9.576884], [5.575713, 1.183387, 16.81866], [8.208569, 1.69008, 14.934772], [6.453331, 3.716854, 13.050884], [4.698094, 5.743628, 16.81866], [7.33095, 6.250322, 14.934772], [5.575712, 8.277096, 13.050884], [1.187619, 2.703468, 16.81866], [3.820475, 3.210161, 14.934772], [2.065237, 5.236935, 13.050884], [3.820475, 10.30387, 16.81866], [0.31, 0.17, 14.934772], [10.841425, 2.196774, 13.050884], [0.31, 7.263709, 16.81866], [2.942856, 7.770402, 14.934772], [1.187618, 9.797176, 13.050884], [9.086188, 4.223548, 16.81866], [-0.567619, 4.730241, 14.934772], [-2.322857, 6.757015, 13.050884], [-4.078094, 8.783789, 16.81866], [-1.445238, 9.290483, 14.934772], [2.942856, 0.676693, 13.050884]]}, "relaxed": {"symbols": ["S", "Pt", "Se", "S", "Pt", "Se", "S", "Pt", "Se", "S", "Pt", "Se", "S", "Pt", "Se", "S", "Pt", "Se", "S", "Pt", "Se", "S", "Pt", "Se", "S", "Pt", "Se", "S", "Pt", "Se", "S", "Pt", "Se", "S", "Pt", "Se", "I", "Pb", "I", "I", "Pb", "I", "I", "Pb", "I", "I", "Pb", "I", "I", "Pb", "I", "I", "Pb", "I", "I", "Pb", "I"], "cell": [[12.286663, 0.0, 0.0], [-6.143332, 10.640563, 0.0], [0.0, 0.0, 24.031265]], "positions": [[-1.019456, 8.887143, 7.006118], [-3.066087, 8.876582, 8.271949], [-2.029634, 7.102529, 9.626895], [-1.029418, 5.301217, 7.01132], [-3.072206, 5.321755, 8.280144], [-2.052043, 3.567442, 9.68614], [2.081289, 7.08865, 7.030589], [0.004598, 7.093038, 8.239461], [1.003292, 5.338615, 9.66018], [5.135584, 8.872214, 7.071142], [3.082119, 8.863292, 8.306118], [4.096503, 7.091982, 9.708081], [2.055247, 3.545006, 7.06529], [-0.004212, 3.547891, 8.298244], [1.020008, 1.790091, 9.713407], [5.131474, 5.317087, 7.083598], [3.076784, 5.320937, 8.317016], [4.091412, 3.552541, 9.729413], [8.178079, 7.099021, 7.036085], [6.152733, 7.098161, 8.32426], [7.190598, 5.332108, 9.708307], [2.039671, 0.026303, 7.059005], [0.004021, 0.00515, 8.329354], [-5.08781, 8.872175, 9.697476], [5.119895, 1.790443, 7.075887], [3.072974, 1.780681, 8.32925], [4.109924, -0.013619, 9.680863], [8.178078, 3.531056, 7.068364], [6.146574, 3.547092, 8.344123], [7.16742, 1.756048, 9.716595], [8.207574, 0.002056, 7.056722], [6.149729, -0.000594, 8.29368], [1.01539, 8.842214, 9.652079], [11.257536, 1.762745, 7.068646], [9.215179, 1.769007, 8.326109], [10.237057, -0.009274, 9.716028], [5.579345, 1.171177, 16.960835], [8.207971, 1.696433, 15.122493], [6.438887, 3.706068, 13.2738], [4.676029, 5.74656, 16.964843], [7.309795, 6.24086, 15.125774], [5.563847, 8.273978, 13.268375], [1.181954, 2.690389, 16.962565], [3.818314, 3.204211, 15.12842], [2.096092, 5.23314, 13.291463], [3.810712, 10.30623, 16.963177], [0.298417, 0.162782, 15.118633], [10.846655, 2.17594, 13.268911], [0.297831, 7.261234, 16.943551], [2.942347, 7.778438, 15.119468], [1.182562, 9.830473, 13.29217], [9.092162, 4.235072, 16.957915], [-0.562618, 4.713703, 15.120671], [-2.345248, 6.732121, 13.315014], [-4.083945, 8.774641, 16.955916], [-1.45977, 9.295113, 15.120882], [2.915392, 0.686729, 13.279636]]}}, "notes_on_the_results": {"warnings": ["One barrier is too near zero for this method to settle the type of alignment."]}, "run_times": ["HSE06 bands of a free sheet in our DFT code, on 12×12 k-points (3 atoms): 80 s on 16 vCPUs (Intel Xeon).", "HSE06 bands of a free sheet with spin–orbit coupling in our DFT code, on 12×12 k-points (3 atoms): 552 s on 16 vCPUs (Intel Xeon).", "r²SCAN bands of a free sheet with spin–orbit coupling in our DFT code, on 24×24 k-points (3 atoms): 36 s on 16 vCPUs (Intel Xeon).", "relaxation in r²SCAN+rVV10, in our DFT code (57 atoms): 254 s on 8 vCPUs (Intel Xeon).", "single point in r²SCAN+rVV10, in our DFT code, 3 runs (21 to 57 atoms): 37 to 115 s each on 8 vCPUs (AMD EPYC, Intel Xeon)."]}